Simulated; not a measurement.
{"formula": "SrYGa3O7", "space_group": "Cmm2", "property": "electric field gradients and quadrupole couplings", "method": {"name": "r²SCAN", "program": "dft", "known_error": "In our tests on 74 crystals, 83 quadrupole couplings of various elements lay typically 10% from the measured ones, and within 25% four times in five, though small ones can be far off."}, "notes": ["The gradients are for atoms at rest. Vzz is the tensor's principal value of largest size. A coupling is the size of eQVzz/h, for the isotope's tabulated quadrupole moment Q (Stone, IAEA, INDC(NDS)-0833, 2021). A site's number counts its element's sites in the structure's order.", "The remaining notes are on the crystal's structure and ground state.", "The gap in r²SCAN is typically 20 to 30% too narrow, by our tests."], "structure": {"cell": {"a": 11.073, "b": 11.364, "c": 5.239}, "sites": [["Sr", "4e", 0, 0.1617, 0], ["Y", "4d", 0.341, 0, 0.0263], ["Ga", "4c", 0.25, 0.25, 0.4991], ["Ga", "4d", 0.1512, 0, 0.4743], ["Ga", "4e", 0, 0.3602, 0.5438], ["O", "2a", 0, 0, 0.3374], ["O", "2b", 0, 0.5, 0.7273], ["O", "4d", 0.1614, 0, 0.8153], ["O", "4e", 0, 0.3762, 0.2001], ["O", "8f", 0.1265, 0.2899, 0.7108], ["O", "8f", 0.2239, 0.1216, 0.2901]], "relaxed_in": "r²SCAN", "starting_structure": "a calculated one from the Materials Project"}, "values": {"sites": {"Sr": {"Vzz_1e21_V_per_m2": -8.89, "asymmetry": 0.65, "isotope": "87Sr", "quadrupole_coupling_size_MHz": 65.5, "highest_NQR_line_MHz": 10.5}, "Y": {"Vzz_1e21_V_per_m2": -12.7, "asymmetry": 0.25}, "Ga1": {"Vzz_1e21_V_per_m2": 3.43, "asymmetry": 0.6, "Vzz_axis": "at 69° to its shortest bond (to O)", "isotope": "69Ga", "quadrupole_coupling_size_MHz": 14.2, "highest_NQR_line_MHz": 7.51}, "Ga2": {"Vzz_1e21_V_per_m2": -7.1, "asymmetry": 0.48, "Vzz_axis": "towards a neighbouring O", "isotope": "69Ga", "quadrupole_coupling_size_MHz": 29.3, "highest_NQR_line_MHz": 15.2}, "Ga3": {"Vzz_1e21_V_per_m2": -6.34, "asymmetry": 0.67, "Vzz_axis": "towards a neighbouring O", "isotope": "69Ga", "quadrupole_coupling_size_MHz": 26.2, "highest_NQR_line_MHz": 14.1}, "O1": {"Vzz_1e21_V_per_m2": 5.95, "asymmetry": 0.52, "isotope": "17O", "quadrupole_coupling_size_MHz": 3.68, "highest_NQR_line_MHz": 1.05}, "O2": {"Vzz_1e21_V_per_m2": -3.22, "asymmetry": 0.37, "isotope": "17O", "quadrupole_coupling_size_MHz": 1.99, "highest_NQR_line_MHz": 0.582}, "O3": {"Vzz_1e21_V_per_m2": 6.44, "asymmetry": 0.32, "isotope": "17O", "quadrupole_coupling_size_MHz": 3.98, "highest_NQR_line_MHz": 1.17}, "O4": {"Vzz_1e21_V_per_m2": 6.8, "asymmetry": 0.14, "isotope": "17O", "quadrupole_coupling_size_MHz": 4.21, "highest_NQR_line_MHz": 1.26}, "O5": {"Vzz_1e21_V_per_m2": -5.07, "asymmetry": 0.52, "isotope": "17O", "quadrupole_coupling_size_MHz": 3.14, "highest_NQR_line_MHz": 0.899}, "O6": {"Vzz_1e21_V_per_m2": -5.14, "asymmetry": 0.63, "isotope": "17O", "quadrupole_coupling_size_MHz": 3.18, "highest_NQR_line_MHz": 0.896}}}, "ground_state": {"method": "r²SCAN", "program": "dft", "energy_above_hull_meV_per_atom": 30, "magnetic_order": "none"}, "notes_on_the_results": {"notes": ["By Löwdin's projections, Ga1's p orbital along the axis of Vzz holds 0.42 electrons, and the two across it 0.43 each on average; Ga2's p orbital along the axis of Vzz holds 0.46 electrons, and the two across it 0.43 each on average; Ga3's p orbital along the axis of Vzz holds 0.47 electrons, and the two across it 0.43 each on average. These counts move charge from anions to cations, so they compare only between sites with like neighbours, and to about 0.03 electron. In our tests an imbalance of under 0.2 electron followed the gradient poorly."]}, "run_times": {"this_property": ["r²SCAN single point with electric field gradients (24 atoms, 128 k-points): 15 s on 16 vCPUs (AMD EPYC).", "r²SCAN single point (24 atoms, 128 k-points): 22 s on 16 vCPUs (AMD EPYC).", "Together these used 9.9 vCPU-minutes."]}}